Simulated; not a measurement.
{"title": "Surface group's replacement, on hydroxylated anatase TiO₂(001), with 4.7 terminal OH per nm²: tBuOH replaces a surface OH with OtBu, releasing H₂O", "sort": "surface group's replacement", "process": "Steps of this sort occur in a surface's treatment before or during atomic layer deposition. These molecules and this surface are one of many combinations that were calculated for comparison, and need not be a working process.", "equation": "OH* + tBuOH → OtBu* + H₂O", "notation": "A star marks what is bound to the surface.", "surface": "hydroxylated anatase TiO₂(001), with 4.7 terminal OH per nm²", "molecules": ["tBuOH, tert-butanol", "H₂O, water"], "series": [{"series": "on several surfaces: tBuOH replaces a surface OH with OtBu, releasing H₂O", "what_changes": "the surface", "here": "hydroxylated anatase TiO₂(001), with 4.7 terminal OH per nm²"}, {"series": "on hydroxylated anatase TiO₂(001), with 4.7 terminal OH per nm²: HY replaces a surface OH with Y, releasing H₂O", "what_changes": "the molecule HY", "here": "tBuOH"}], "method": {"slab": "The slab was cut from the bulk crystal, with 4 trilayers, of which the lowest 2 are held. Split water has opened every third row of its Ti–O–Ti bridges, at places that were sought with the learned potential PET-MAD and ranked in r²SCAN+rVV10. Its back has the same ending, which is held too. The cell has r²SCAN+rVV10's own lattice constants. The spacing of the opened rows is this cell's, and the slab leaves out the real clean face's reconstruction. One OH in six gives no hydrogen bond. For this record DFT relaxed all but the 63 held atoms of the slab's 126 (Ti₃₆H₁₂O₇₈), in a periodic cell of 11.33 by 11.33 Å at 90° (1.28 nm²) that is 27.5 Å high.", "dft": "Plane-wave PAW DFT in our DFT code, with a cutoff of 540 eV (around which the plane waves fade out), a 2×2 mesh of k-points shifted from Γ by 0.5 and 0.5 of a step, Gaussian smearing of 0.01 eV and a dipole correction. Each gas is one molecule in a box, at the same cutoff. Structures were converged on r²SCAN+rVV10's own forces, to 0.03 eV/Å unless a doubt says otherwise, by our optimiser, in which a learned potential only chooses the next point. Each energy is then a single point with a search for lower electronic states, magnetic ones included. The values in HSE06-D3(BJ), rev-vdW-DF2, RPBE and ωB97M-V are such single points on r²SCAN+rVV10's structures, and not those methods' own minima or saddles. RPBE has no dispersion term, so can put a state that dispersion binds, as it does a large adsorbed molecule, far too high.", "search": "Paths were searched with the potential PET-MAD (PET-MAD-S 1.6, learned from r²SCAN without spin), with D3(BJ) added. From 4 choices of reacting atoms it relaxed 224 poses with the bonds half made, tried to climb from 32 of them to saddles, and drove the bonds from 20 other starts, and found 46 paths, repeats included. The choices were of these sorts: in place of an OH bonded to one Ti, with the molecule's hydrogen going straight to the OH; in place of an OH bonded to one Ti, with the molecule's proton passed on by an OH bonded to one Ti. A second learned potential made 173 further searches for saddles and relaxed 200 poses of the adsorbed gas. 6 of the lowest paths were then tried in DFT. The record gives one that runs downhill from the gas if there is one, and otherwise the lowest, preferring those without side reactions. Each saddle has a negative curvature in DFT, and was followed down on both sides. A lower path, or another reaction altogether, may exist. Any barrier between the gas and the path's start wasn't searched for in DFT.", "zero_point_terms": "They are harmonic, from the vibrations of 10 atoms at and around the reacting bonds, with all the others held. Each is for r²SCAN+rVV10's own states, and needn't suit a method whose value is between others. None is given for a value whose free molecule isn't wholly among those atoms.", "warnings": "The optimiser's points go through the program's interface for dynamics, which can warn of a trajectory's energy whenever the search jumps to an unrelated structure. A real change of electronic state at a given structure shows against its single point, and is then listed as a doubt."}, "known_errors": ["This sort of step hasn't been checked against measurements. Where 17 of our saddles' energies from the gas were set against experiments, mostly for small molecules on silicon and metals, r²SCAN+rVV10 was off by 0.38 eV on average (70% of their mean size), and too low in 16. On the same structures the error was 0.30 eV (55%) in rev-vdW-DF2, 0.28 eV (51%) in RPBE.", "In 97 random steps of this kind, searched with one potential, a second search with twice the tries found a path more than 0.1 eV lower, or one with no barrier, in 16, where barriers averaged 0.9 eV. Three slower ones hadn't ended, and neither search can find a mechanism that wasn't among its routes.", "On our structures, mostly of non-metals, VASP's single points repeated 133 of r²SCAN+rVV10's barriers to 0.008 eV on average (1% of their mean size), and 159 reaction energies to 0.012 eV (1%). A finer k-mesh moved such values by under 0.01 eV on average (under 1%), and by 0.17 eV at most.", "Energies are electronic ones, extrapolated to no smearing, with no zero-point, thermal or entropy terms and no spin–orbit coupling. They hold for this slab and coverage, and the slab's size wasn't varied for this case."], "reacting_bonds": {"site_and_mechanism": "in place of an OH bonded to one Ti, with the molecule's hydrogen going straight to the OH", "bonds_to_form": ["H141–O119", "Ti108–O131"], "bonds_to_break": ["O131–H141"], "bonds_free_to_break_or_stay": ["Ti108–O119"]}, "outcome": "One saddle was found on the path. The path's largest rise is from the adsorbed complex to the products apart.", "values": [{"quantity": "barrier", "definition": "The energy of the saddle less that of the adsorbed complex. The path itself starts 0.16 eV above the latter, and no barrier between those two was calculated.", "eV": {"r²SCAN+rVV10": 0.33, "HSE06-D3(BJ)": 0.47, "rev-vdW-DF2": 0.46, "RPBE": 1.04, "ωB97M-V": 0.32}, "agreement": "The slab's 4 methods with dispersion span 0.15 eV, or 45% of r²SCAN+rVV10's value.", "zero_point_term_to_add_eV": {"r²SCAN+rVV10": -0.11}}, {"quantity": "saddle's energy from the gas", "definition": "The energy of the saddle less that of the reactants apart. It's negative where the saddle lies below the gas's level.", "eV": {"r²SCAN+rVV10": -0.61, "HSE06-D3(BJ)": -0.45, "rev-vdW-DF2": -0.42, "RPBE": 0.76, "ωB97M-V": -0.51}, "agreement": "The slab's 4 methods with dispersion agree on the sign, and span 0.19 eV, or 31% of r²SCAN+rVV10's value. RPBE, without dispersion, has the opposite sign to r²SCAN+rVV10."}, {"quantity": "reverse barrier", "definition": "The energy of the saddle less that of the path's end.", "eV": {"r²SCAN+rVV10": 0.17, "HSE06-D3(BJ)": 0.19, "rev-vdW-DF2": 0.15, "RPBE": 0.17, "ωB97M-V": 0.24}, "agreement": "The slab's 4 methods with dispersion span 0.09 eV, or 53% of r²SCAN+rVV10's value.", "zero_point_term_to_add_eV": {"r²SCAN+rVV10": -0.12}}, {"quantity": "largest rise", "definition": "Each method's own largest rise from one state to a later one, between the reactants and the products, among the states that it calculated. In r²SCAN+rVV10 it's from the adsorbed complex to the products apart.", "eV": {"r²SCAN+rVV10": 0.56, "HSE06-D3(BJ)": 0.51, "rev-vdW-DF2": 0.52, "RPBE": 1.04, "ωB97M-V": 0.45}, "agreement": "The slab's 4 methods with dispersion span 0.11 eV, or 20% of r²SCAN+rVV10's value.", "zero_point_term_to_add_eV": {"r²SCAN+rVV10": -0.12}}, {"quantity": "adsorption energy", "definition": "The energy of the adsorbed complex less that of the reactants apart. It's negative where the gas binds, before it reacts. Only places near the reacting sites were searched.", "eV": {"r²SCAN+rVV10": -0.94, "HSE06-D3(BJ)": -0.93, "rev-vdW-DF2": -0.88, "RPBE": -0.28, "ωB97M-V": -0.83}, "agreement": "The slab's 4 methods with dispersion agree on the sign, and span 0.11 eV, or 12% of r²SCAN+rVV10's value. RPBE, without dispersion, has the same sign as r²SCAN+rVV10."}, {"quantity": "reaction energy", "definition": "The energy of the products apart less that of the reactants apart. It's negative where the step releases energy. The surface after was relaxed from this path's end, and may not be in its lowest form.", "eV": {"r²SCAN+rVV10": -0.39, "HSE06-D3(BJ)": -0.42, "rev-vdW-DF2": -0.36, "RPBE": 0.15, "ωB97M-V": -0.38}, "agreement": "The slab's 4 methods with dispersion agree on the sign, and span 0.06 eV, or 15% of r²SCAN+rVV10's value. RPBE, without dispersion, has the opposite sign to r²SCAN+rVV10."}, {"quantity": "reaction energy before anything leaves", "definition": "The energy of the path's end less that of the reactants apart.", "eV": {"r²SCAN+rVV10": -0.78, "HSE06-D3(BJ)": -0.64, "rev-vdW-DF2": -0.57, "RPBE": 0.58, "ωB97M-V": -0.75}, "agreement": "The slab's 4 methods with dispersion agree on the sign, and span 0.21 eV, or 27% of r²SCAN+rVV10's value. RPBE, without dispersion, has the opposite sign to r²SCAN+rVV10."}, {"quantity": "desorption energy of what leaves", "definition": "The energy of the products apart less that of the path's end. It includes the surface's relaxation afterwards, and no barrier to it was searched for.", "eV": {"r²SCAN+rVV10": 0.4, "HSE06-D3(BJ)": 0.22, "rev-vdW-DF2": 0.21, "RPBE": -0.43, "ωB97M-V": 0.36}, "agreement": "The slab's 4 methods with dispersion agree on the sign, and span 0.19 eV, or 48% of r²SCAN+rVV10's value. RPBE, without dispersion, has the opposite sign to r²SCAN+rVV10.", "zero_point_term_to_add_eV": {"r²SCAN+rVV10": -0.13}}], "rate_constants": {"about": "log₁₀ of rates in s⁻¹ over one saddle at one site, by harmonic transition-state theory. Each takes its method's energies, and r²SCAN+rVV10's quantum vibrations of the atoms that the zero-point terms cover, with those under 50 cm⁻¹ raised to that. The spread is that of the methods with dispersion. It isn't the whole error, since tunnelling, other paths, anharmonic motion and the other atoms' entropy are left out. None is given where a barrier is too low for the theory, or from a molecule that the method binds by under 3kT. They haven't been checked against measurements, and aren't rates of growth or etching.", "tables": [{"of": "From the adsorbed complex over the saddle. The molecule can desorb instead, so this doesn't rank gases by how readily they react. The products lie above this saddle, so the whole step can be far slower.", "rates": [{"celsius": 100, "log10_per_second": {"r²SCAN+rVV10": 9.8, "HSE06-D3(BJ)": 7.9, "rev-vdW-DF2": 8.0, "RPBE": 0.2, "ωB97M-V": 9.9}, "spread_in_decades": 2.0}, {"celsius": 200, "log10_per_second": {"r²SCAN+rVV10": 10.5, "HSE06-D3(BJ)": 9.0, "rev-vdW-DF2": 9.1, "RPBE": 2.9, "ωB97M-V": 10.6}, "spread_in_decades": 1.6}, {"celsius": 300, "log10_per_second": {"r²SCAN+rVV10": 11.0, "HSE06-D3(BJ)": 9.7, "rev-vdW-DF2": 9.8, "RPBE": 4.7, "ωB97M-V": 11.0}, "spread_in_decades": 1.3}, {"celsius": 400, "log10_per_second": {"r²SCAN+rVV10": 11.3, "HSE06-D3(BJ)": 10.2, "rev-vdW-DF2": 10.3, "RPBE": 6.0, "ωB97M-V": 11.4}, "spread_in_decades": 1.2}]}, {"of": "Backwards from the path's end over the saddle. The molecule can desorb instead, so this doesn't rank gases by how readily they react.", "rates": [{"celsius": 100, "log10_per_second": {"r²SCAN+rVV10": 12.0, "HSE06-D3(BJ)": 11.7, "rev-vdW-DF2": null, "RPBE": null, "ωB97M-V": 11.0}}, {"celsius": 200, "log10_per_second": {"r²SCAN+rVV10": null, "HSE06-D3(BJ)": null, "rev-vdW-DF2": null, "RPBE": null, "ωB97M-V": 11.4}}, {"celsius": 300, "log10_per_second": {"r²SCAN+rVV10": null, "HSE06-D3(BJ)": null, "rev-vdW-DF2": null, "RPBE": null, "ωB97M-V": 11.6}}, {"celsius": 400, "log10_per_second": {"r²SCAN+rVV10": null, "HSE06-D3(BJ)": null, "rev-vdW-DF2": null, "RPBE": null, "ωB97M-V": 11.8}}]}]}, "notes": ["A separate search over sites and conformers found no product of this equation alone that lies more than 0.05 eV below this path's."], "states": {"about": "All of these are r²SCAN+rVV10's, unless a key names another method. An atom's number is its place in the cell, and a bonded neighbour is any atom within about 1.3 times the sum of the covalent radii, which at a saddle can be a mere contact. Energies count from the surface before the step, with any arriving gas far away. An imaginary wavenumber is from DFT's curvature along a direction that the optimiser's model gave, so its size is a lower limit. Stiff vibrations are the harmonic ones above 1300 cm⁻¹, of the atoms around the reacting bonds alone. A slab's gap and edges are those of the whole thin slab at its k-points, surface states and underside included, so they aren't the material's own. Those points omit Γ, so they can overstate even the slab's gap, and serve only to compare states. Where a molecule has no bound empty level, its LUMO is a state of its box. The dipole is the whole cell's, and is positive where its positive end is on top.", "in_order": [{"state": "the surface before the step", "is": "a minimum", "lengths_Å": {"Ti108–O119": 1.75}, "stiff_vibrations_per_cm": [3099], "bonded_neighbours_Å": {"Ti108": "O119 1.75, O112 1.81, O96 1.97, O97 1.99, O90 2.03", "O119": "H122 0.99, Ti108 1.75"}, "bader_charges_e": {"Ti108": 2.31, "O119": -1.13}, "gap_eV": {"r²SCAN+rVV10": 3.1, "HSE06-D3(BJ)": 4.25}, "band_edges_from_the_vacuum_eV": {"r²SCAN+rVV10": {"highest_filled": -8.0, "lowest_empty": -4.9}, "HSE06-D3(BJ)": {"highest_filled": -8.79, "lowest_empty": -4.54}}, "dipole_e_Å": 0.01}, {"state": "the arriving gas", "is": "a molecule of C₄H₁₀O", "lengths_Å": {"O131–H141": 0.96}, "stiff_vibrations_per_cm": [1331, 3797], "bonded_neighbours_Å": {"O131": "H141 0.96, C128 1.44", "H141": "O131 0.96"}, "bader_charges_e": {"O131": -1.11, "H141": 0.55}, "homo_lumo_gap_eV": {"r²SCAN+rVV10": 6.24, "HSE06-D3(BJ)": 6.82}}, {"state": "the adsorbed complex", "is": "a minimum off the path, the lowest that was found with the gas whole, which may lie at another site", "energy_eV": -0.94, "lengths_Å": {"O131–H141": 0.98, "O131–H121": 1.48, "H141–O119": 1.78}, "stiff_vibrations_per_cm": [1407, 2985, 3408], "bonded_neighbours_Å": {"O119": "H122 1.00, Ti108 1.80", "H121": "O116 1.04", "O131": "H141 0.98, C128 1.46", "H141": "O131 0.98"}, "bader_charges_e": {"O119": -1.18, "H121": 0.65, "O131": -1.16, "H141": 0.62, "sum over the atoms from the gas": 0.06}, "gap_eV": {"r²SCAN+rVV10": 2.57, "HSE06-D3(BJ)": 3.74}, "dipole_e_Å": 0.27}, {"state": "the path's start", "is": "a minimum", "energy_eV": -0.79, "lengths_Å": {"H141–O119": 1.98, "Ti108–O131": 2.08, "O131–H141": 0.98, "Ti108–O119": 2.2}, "other_bonds_since_the_reactants": "Ti104–O119 formed"}, {"state": "the saddle", "is": "a saddle", "energy_eV": -0.61, "lengths_Å": {"H141–O119": 1.25, "Ti108–O131": 1.93, "O131–H141": 1.16, "Ti108–O119": 2.48}, "angles_deg": {"O131–H141–O119": 147, "Ti108–O119–H141": 63, "H141–O131–Ti108": 88, "O119–Ti108–O131": 62}, "imaginary_wavenumber_per_cm": 686, "stiff_vibrations_per_cm": [1395, 1759, 3740], "bonded_neighbours_Å": {"Ti108": "O112 1.76, O131 1.93, O96 1.93, O90 2.00, O97 2.00, O119 2.48", "O119": "H122 0.97, H141 1.25, Ti104 2.07, Ti108 2.48", "O131": "H141 1.16, C128 1.46, Ti108 1.93", "H141": "O131 1.16, O119 1.25"}, "bader_charges_e": {"Ti108": 2.33, "O119": -1.24, "O131": -1.18, "H141": 0.64}, "gap_eV": {"r²SCAN+rVV10": 3.04, "HSE06-D3(BJ)": 4.19}, "dipole_e_Å": 0.41, "other_bonds_since_the_reactants": "Ti104–O119 formed"}, {"state": "the path's end", "is": "a minimum", "energy_eV": -0.78, "lengths_Å": {"H141–O119": 0.99, "Ti108–O131": 1.8, "O131–H141": 1.78, "Ti108–O119": 2.42}, "stiff_vibrations_per_cm": [1629, 3313, 3659], "bonded_neighbours_Å": {"Ti108": "O112 1.78, O131 1.80, O96 1.94, O97 2.02, O90 2.10, O119 2.42", "O119": "H122 0.97, H141 0.99, Ti104 2.21, Ti108 2.42", "O131": "C128 1.44, Ti108 1.80", "H141": "O119 0.99"}, "bader_charges_e": {"Ti108": 2.32, "O119": -1.24, "O131": -1.13, "H141": 0.65}, "gap_eV": {"r²SCAN+rVV10": 2.88, "HSE06-D3(BJ)": 4.0}, "dipole_e_Å": 0.38, "other_bonds_since_the_reactants": "Ti104–O119 formed"}, {"state": "the surface after the step", "is": "a minimum", "lengths_Å": {"Ti108–O131": 1.81}, "bonded_neighbours_Å": {"Ti108": "O112 1.77, O131 1.81, O96 1.97, O97 1.98, O90 2.04", "O131": "C128 1.46, Ti108 1.81"}, "bader_charges_e": {"Ti108": 2.3, "O131": -1.12}, "gap_eV": {"r²SCAN+rVV10": 2.96, "HSE06-D3(BJ)": 4.06}, "band_edges_from_the_vacuum_eV": {"r²SCAN+rVV10": {"highest_filled": -7.52, "lowest_empty": -4.55}, "HSE06-D3(BJ)": {"highest_filled": -8.28, "lowest_empty": -4.21}}, "dipole_e_Å": 0.25}, {"state": "the leaving gas", "is": "a molecule of H₂O", "lengths_Å": {"H141–O119": 0.96}, "stiff_vibrations_per_cm": [1641, 3811, 3914], "bonded_neighbours_Å": {"O119": "H141 0.96, H122 0.96", "H141": "O119 0.96"}, "bader_charges_e": {"O119": -1.14, "H141": 0.57}, "homo_lumo_gap_eV": {"r²SCAN+rVV10": 7.22, "HSE06-D3(BJ)": 7.97}}]}, "structures": {"about": "Positions in Å of the reacting groups and the atoms that hold them, with the vacuum along +z. The slab is periodic in its plane, so two bonded atoms may be printed a cell apart. The minima and saddles are r²SCAN+rVV10's.", "the path's start": "O90 7.54 5.74 13.54; O96 9.45 5.67 15.12; O97 5.61 5.69 15.14; Ti104 7.60 1.61 15.59; Ti108 7.58 5.86 15.49; O112 7.54 7.61 15.91; O119 7.35 3.68 15.48; H122 6.39 3.70 15.38; C127 7.46 7.06 18.95; C128 7.59 5.55 18.88; C129 6.37 4.85 19.46; C130 8.89 5.07 19.50; O131 7.64 5.18 17.45; H132 7.41 7.37 19.99; H133 6.55 7.39 18.44; H134 8.32 7.55 18.48; H135 5.46 5.18 18.95; H136 6.47 3.77 19.35; H137 6.28 5.08 20.52; H138 8.97 3.98 19.41; H139 9.75 5.52 19.01; H140 8.92 5.32 20.56; H141 7.65 4.21 17.36", "the saddle": "O90 7.53 5.72 13.56; O96 9.43 5.74 15.11; O97 5.63 5.72 15.15; Ti104 7.62 1.51 15.61; Ti108 7.57 6.01 15.53; O112 7.54 7.70 16.00; O119 7.26 3.55 15.68; H122 6.31 3.63 15.50; C127 7.19 6.80 19.02; C128 7.46 5.34 18.72; C129 6.30 4.45 19.15; C130 8.78 4.87 19.32; O131 7.58 5.19 17.28; H132 7.08 6.94 20.09; H133 6.27 7.13 18.53; H134 8.02 7.42 18.67; H135 5.37 4.79 18.69; H136 6.49 3.42 18.87; H137 6.18 4.50 20.24; H138 8.95 3.83 19.07; H139 9.61 5.47 18.93; H140 8.75 4.98 20.41; H141 7.43 4.16 16.76", "the path's end": "O90 7.53 5.71 13.55; O96 9.43 5.77 15.12; O97 5.63 5.71 15.15; Ti104 7.60 1.43 15.56; Ti108 7.57 6.02 15.62; O112 7.52 7.75 16.01; O119 7.29 3.61 15.57; H122 6.34 3.72 15.40; C127 7.38 7.02 19.06; C128 7.54 5.55 18.74; C129 6.33 4.74 19.21; C130 8.84 4.99 19.30; O131 7.60 5.39 17.31; H132 7.32 7.16 20.14; H133 6.47 7.42 18.61; H134 8.23 7.59 18.69; H135 5.41 5.13 18.77; H136 6.44 3.69 18.93; H137 6.25 4.80 20.30; H138 8.93 3.93 19.04; H139 9.69 5.53 18.88; H140 8.85 5.09 20.38; H141 7.39 3.80 16.54"}, "run_times": ["search for the step's paths with the learned potential PET-MAD and D3(BJ) (141 atoms): 5,932 s on 16 vCPUs (AMD EPYC).", "first guesses at the step's saddles with the learned potential PET-MAD and D3(BJ) (141 atoms): 392 s on 16 vCPUs (Intel Xeon).", "searches for saddles and their ends with a learned potential, and not DFT, 3 runs (141 atoms): 31 to 512 s each on one shared H100.", "turning groups about their bonds, with no energies: 3 s on 4 vCPUs (AMD EPYC).", "relaxations with a learned potential, and not DFT, 2 runs (138 to 141 atoms): 38 to 48 s each on one shared H100.", "checks of the proposed structures with the learned potential PET-MAD and D3(BJ), 2 runs (141 atoms): 67 to 605 s each on 8 vCPUs (AMD EPYC, Intel Xeon).", "r²SCAN+rVV10 relaxation in our DFT code, with the learned potential PET-MAD choosing the steps, 11 runs (126 to 141 atoms): 74 to 425 s each on 16 vCPUs (AMD EPYC, Intel Xeon).", "r²SCAN+rVV10 single point in our DFT code, with a search for lower electronic states, 14 runs (126 to 141 atoms): 214 to 833 s each on 16 vCPUs (AMD EPYC, Intel Xeon).", "r²SCAN+rVV10 relaxation of a molecule in our DFT code, with the learned potential PET-MAD choosing the steps, 2 runs (3 to 15 atoms): 16 to 56 s each on 8 vCPUs (AMD EPYC).", "r²SCAN+rVV10 single point of a molecule in our DFT code, with a search for lower electronic states, 2 runs (3 to 15 atoms): 12 to 56 s each on 8 vCPUs (AMD EPYC).", "r²SCAN+rVV10 search for saddles and their ends in our DFT code, with the learned potential PET-MAD choosing the steps (141 atoms): 3,908 s on 16 vCPUs (Intel Xeon).", "search for the lowest product with the learned potential PET-MAD and D3(BJ) (141 atoms): 962 s on 16 vCPUs (AMD EPYC).", "rev-vdW-DF2 single point of a molecule in our DFT code, with a search for lower electronic states, 2 runs (3 to 15 atoms): 23 to 36 s each on 8 vCPUs (AMD EPYC, Intel Xeon).", "RPBE single point of a molecule in our DFT code, with a search for lower electronic states, 2 runs (3 to 15 atoms): 13 to 15 s each on 8 vCPUs (AMD EPYC, Intel Xeon).", "HSE06-D3(BJ) single point of a molecule in our DFT code, with a search for lower electronic states, 2 runs (3 to 15 atoms): 20 to 36 s each on 8 vCPUs (AMD EPYC, Intel Xeon).", "ωB97M-V single point of a molecule in our DFT code, with a search for lower electronic states, 2 runs (3 to 15 atoms): 70 to 98 s each on 8 vCPUs (AMD EPYC, Intel Xeon).", "rev-vdW-DF2 single point in our DFT code, with a search for lower electronic states (126 atoms): 97 s on 16 vCPUs (AMD EPYC).", "RPBE single point in our DFT code, with a search for lower electronic states (126 atoms): 88 s on 16 vCPUs (AMD EPYC).", "HSE06-D3(BJ) single point in our DFT code, with a search for lower electronic states (126 atoms): 38 s on one H200.", "ωB97M-V single point in our DFT code, with a search for lower electronic states (126 atoms): 80 s on one H200.", "rev-vdW-DF2 single points on 4 structures in our DFT code, with a search for lower electronic states (141 atoms): 962 s on 16 vCPUs (Intel Xeon).", "RPBE single points on 4 structures in our DFT code, with a search for lower electronic states (141 atoms): 536 s on 16 vCPUs (AMD EPYC).", "HSE06-D3(BJ) single points on 4 structures in our DFT code, with a search for lower electronic states (141 atoms): 160 s on one H100.", "ωB97M-V single points on 4 structures in our DFT code, with a search for lower electronic states (141 atoms): 388 s on one H100.", "r²SCAN+rVV10 force constants by finite differences in our DFT code, 5 runs (126 to 141 atoms): 685 to 2,095 s each on 16 vCPUs (AMD EPYC, AMD EPYC 9755, Intel Xeon).", "r²SCAN+rVV10 force constants by finite differences in our DFT code, 2 runs (3 to 15 atoms): 63 to 79 s each on 8 vCPUs (AMD EPYC, AMD EPYC 9755)."]}